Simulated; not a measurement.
{"formula": "Rb6H5Cl", "space_group": "C2/m", "property": "lattice thermal conductivity", "of": {"temperature_K": 600}, "method": {"name": "the phonons' Boltzmann equation with three-phonon, four-phonon and isotope scattering, and wave-like tunnelling between branches, on forces from r²SCAN+rVV10", "program": "The DFT code, phono3py 4.13 and FourPhonon 1.3, with our own scripts for the force constants", "known_error": "In our tests near 300 K, some in PBEsol, crystals that were too anharmonic for this method or had imaginary modes came out at 0.3 to 4 times the measured value."}, "notes": ["The crystal is taken as perfectly ordered, and any mixing of its elements on one kind of site, as in a solid solution, would usually lower the conductivity, and greatly if their masses differ widely.", "An element's sites are numbered in the order in which the structure lists them.", "Wavevectors q are in the reciprocal axes of the conventional cell.", "The remaining notes are on the crystal's structure and ground state.", "The gap in r²SCAN+rVV10 is typically 20 to 30% too narrow, by our tests."], "caution": "Some of these results are doubtful; see the notes after them.", "structure": {"cell": {"a": 7.457, "b": 12.915, "c": 7.444, "beta": 109.5}, "sites": [["Rb", "4i", 0.2385, 0, 0.7641], ["Rb", "8j", 0.2377, 0.1756, 0.2443], ["H", "2a", 0, 0, 0], ["H", "4g", 0, 0.3351, 0], ["H", "4h", 0, 0.1671, 0.5], ["Cl", "2d", 0, 0.5, 0.5]], "relaxed_in": "r²SCAN+rVV10", "starting_structure": "a calculated one from the Alexandria database"}, "values": {"conductivity_W_per_m_K": null}, "ground_state": {"method": "r²SCAN+rVV10", "program": "dft", "energy_above_hull_meV_per_atom": 11, "magnetic_order": "none"}, "notes_on_the_results": {"notes": ["The conductivity isn't settled, since in displacements as large as thermal motion's at 600 K the cubic forces are 41.1% of the harmonic ones, and we trust force constants of the lattice at rest only up to 30%. The fitted force constants give no imaginary phonon.", "Its phonons' widths are on average 32.0% of their frequencies, counting none as over 100%, where we trust this perturbation theory only up to 8%. The solution itself came to 0.79 W/(m K), as a mean over directions. That and the figures below may be far off, and count as no values. In our tests, crystals that were too anharmonic mostly came out at 0.4 to 0.9 times their measured conductivities, but CuI at 4 times. The force constants were fitted to the forces in 118 randomly displaced supercells, with Born charges found by perturbation theory with r²SCAN.", "By direction, the solution came to 0.82 W/(m K) along a, 0.77 along b and 0.81 along c, and its principal values are 0.77, 0.79 and 0.83. The lowest lies along b.", "The heat capacity is 1.38 MJ/(m³ K). In displacements as large as classical thermal motion's, the cubic forces are 41% of the harmonic ones. The strongest bonds set that figure, which says little of a loosely held atom. Over all the modes, most of which carry little heat, the phonons' widths are on average 32.0% of their frequencies. Four-phonon collisions make 25% of the scattering of those that carry the heat.", "Half of the heat is carried by phonons below 29 cm⁻¹, and nine tenths below 64, in a spectrum that reaches 753 and whose widest gap runs from 157 to 426. Half is carried by free paths of over 10 nm, in modes that hold 1.2% of the heat capacity. Half is carried by phonons that are faster than 1.5 km/s, and half by those that live longer than 5.9 ps. These medians follow whichever modes still carry the heat, so more scattering can raise them.", "By frequency, in steps of 10 cm⁻¹ from zero, the shares of the heat are 6, 27, 19, 18, 9, 8, 7 and 3%, with 3% above 80. By branch, counted from the lowest at each wavevector, the first 6 carry 38, 18, 18, 2, 1 and 1%, and the other 30 together 21%.", "These are the 8 modes with the largest shares of the heat on this mesh of 810 wavevectors, each with its number of equivalent wavevectors, its frequency, speed and lifetime, and their joint share: branch 3 at q = (1/9, 0, 0), ×2, 15 cm⁻¹, 2.8 km/s, 33 ps, 2.7%; branch 3 at q = (0, 0, 1/9), ×2, 15 cm⁻¹, 2.8 km/s, 32 ps, 2.6%; branch 1 at q = (1/9, 1/5, 0), ×4, 11 cm⁻¹, 1.5 km/s, 54 ps, 2.4%; branch 1 at q = (0, 1/5, 1/9), ×4, 11 cm⁻¹, 1.5 km/s, 53 ps, 2.3%; branch 1 at q = (0, 1/5, 0), ×2, 8 cm⁻¹, 1.5 km/s, 94 ps, 2.3%; branch 1 at q = (1/9, 0, −1/9), ×2, 9 cm⁻¹, 1.4 km/s, 76 ps, 1.7%; branch 2 at q = (1/9, 0, −1/9), ×2, 9 cm⁻¹, 1.4 km/s, 68 ps, 1.6%; branch 1 at q = (1/9, 1/5, 1/9), ×4, 15 cm⁻¹, 1.4 km/s, 43 ps, 1.3%. The modes nearest Γ also stand for the longer waves that the mesh misses, so their shares, and those of the lowest frequencies, depend on the mesh. The four-phonon rates are sampled at random, so the lifetime and share of a mode that is scattered mostly that way can be far off.", "It would be 28% higher without four-phonon scattering, the same with one isotope of each element, and the same by relaxation times, which treat every collision as resisting the flow. Tunnelling between modes gives 35% of it, or 0.28 W/(m K), which is left out of the shares of the heat above. Our own correction for the longest sound waves, which phono3py's mesh samples poorly, gives 7% of the conductivity. In grains of 100 nm, whose walls scatter every phonon, it is 0.70 W/(m K), or 89% as much. That includes 0.28 W/(m K) of tunnelling, which was calculated again with the walls' scattering added to the modes' widths. Of the heat in those grains, tunnelling aside, half is carried below 33 cm⁻¹ and nine tenths below 66, and the lowest three branches carry 69%. With tunnelling, the conductivity within such a grain is 0.72 W/(m K) along a, 0.67 along b and 0.71 along c. Tunnelling isn't calculated again for the mean values without four-phonon scattering and with one isotope of each element, but is held at 0.28 W/(m K).", "By the fitted force constants, the lowest optical mode at Γ is 47 cm⁻¹, with 94% of its kinetic energy on Rb (67% on Rb1 and 27% on Rb2); and the lowest mode of the waves that double the cell, at q = (0, 0, 1/2), is 38 cm⁻¹, moving the atoms mostly along a, with 96% of its kinetic energy on Rb (74% on Rb2 and 22% on Rb1). Under 40 cm⁻¹ the fit can be off by tens of cm⁻¹, and can hide a weak instability. A mode can be low because its atoms are heavy, so these shares needn't show which atom is held most loosely.", "At 600 K its phonons are strongly damped. Heat then also shifts their frequencies, which is left out, and can change the value by a third or more. Hydrogen's zero-point motion is large, and its effect on the force constants is left out. In our test, r²SCAN gave LiH 1.5 times its measured conductivity, and NaH 3 times a pressed pellet's.", "A separate calculation of its harmonic spectrum, by frozen waves, found no imaginary mode at its own wavevectors."]}, "run_times": {"this_property": ["Drawing of randomly displaced supercells: 1 s on 4 vCPUs (AMD EPYC).", "r²SCAN+rVV10 single point, 88 runs: from 3 s (36 atoms, 6 k-points) to 48 s (60 atoms, 9 k-points) on 16 vCPUs, summing to 17 min.", "r²SCAN+rVV10 single point, 34 runs: from 8 s (36 atoms, 2 k-points) to 23 s (48 atoms, 2 k-points) on 4 vCPUs (Intel Xeon), summing to 10 min.", "r²SCAN DFPT permittivity and Born charges with their ground state (12 atoms, 3×3×3 k-mesh, further k-points of its own for the field's response): 6 s on 16 vCPUs (AMD EPYC).", "phono3py and FourPhonon, phonon Boltzmann transport with three-phonon scattering and randomly sampled four-phonon processes, after a fit of force constants to given forces (12 atoms, 810 three-phonon q-points): 7.7 min on 16 vCPUs (AMD EPYC).", "Together these used 7.3 vCPU-hours."]}}